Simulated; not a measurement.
{"formula": "Sr5Cu2O8", "space_group": "I4/mmm", "property": "Bader charges", "method": {"name": "r²SCAN, with Bader's analysis of the density", "program": "our DFT code", "known_error": "In our tests on over 100 crystals, our DFT code's and VASP's mean charges of an element differed by 0.01 e in the median, and by about 0.3 e at most, in perchlorates, where our DFT code's match a calculation with all the electrons."}, "notes": ["A Bader charge is not an oxidation state: in a salt it's usually smaller, and in an alloy it also counts how the atoms share the space.", "Our own script averages the atoms' charges, and gives any maximum of the density on a bond between two like atoms of a non-metal or metalloid to those atoms.", "The remaining notes are on the crystal's structure and ground state.", "In our tests on oxides and fluorides of Cu or Ag that is beyond divalent, the gap in r²SCAN was typically 45 to 65% narrower than HSE06's, which may itself be too wide."], "structure": {"cell": {"a": 8.067, "c": 6.519}, "sites": [["Sr", "2a", 0, 0, 0], ["Sr", "8h", 0.2761, 0.2761, 0], ["Cu", "4d", 0, 0.5, 0.25], ["O", "16n", 0, 0.2689, 0.2344]], "relaxed_in": "r²SCAN", "starting_structure": "a calculated one, made by putting other elements into a structure from the Materials Project or the Crystallography Open Database and relaxing it with the learned potential PET-OMat"}, "values": {"mean_charges_e": {"Sr": 1.58, "Cu": 1.14, "O": -1.27}, "mean_basin_volumes_Å3": {"Sr": 15.9, "Cu": 10.7, "O": 13.9}}, "ground_state": {"method": "r²SCAN", "program": "our DFT code", "energy_above_hull_meV_per_atom": 36, "magnetic_order": "none"}, "run_times": {"this_property": ["Our DFT code, r²SCAN single point with Bader charges (15 atoms, 192 k-points): 13 s on 4 vCPUs (AMD EPYC)."]}}